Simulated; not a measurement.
{"formula": "Ca3Ge2As4", "space_group": "P2_1/c", "property": "point defect", "of": {"defect": "S on As's site", "site": ["As", "4e", 0.0027, 0.5595, 0.7453]}, "method": {"name": "DD-RSH-CAM supercell at one k-point, with the atoms held where r²SCAN left them after a search in PBEsol, and corrected for its size", "program": "VASP 6.6.1, with our DFT code for the band gap and the permittivities, and pydefect 0.10.1 for the correction", "known_error": "Seventeen donors' levels were 0.19 eV from measured ones on average, but the six deeper than 0.1 eV were 0.4 off and the worst 1.7."}, "notes": ["VASP then ran DD-RSH-CAM on four of the defect's structures and on the perfect cell, with the atoms held. Those are the states that were stable in r²SCAN or might become so, and the hybrid hasn't tested any other charge. The valence-band top is the perfect cell's highest level, moved by r²SCAN's step from its k-point to the true top, and the gap of 1.3 eV is DD-RSH-CAM's by our DFT code. DD-RSH-CAM's share of exact exchange falls from 100% at short range to 10% at long range, which is the inverse of the crystal's electronic permittivity, and is half way between at 0.4 Å.", "Only the nearest neighbours are listed, so longer bonds may be left out."], "values": {"host_band_gap_eV": 1.26, "stable_charges": [1, -1], "transition_levels": [{"charges": "+1/-1", "above_valence_band_eV": 1.09, "below_conduction_band_eV": 0.17}]}, "structure": {"cell": {"a": 7.311, "b": 17.932, "c": 7.271, "beta": 111.66}, "sites": [["Ca", "4e", 0.2176, 0.1833, 0.0127], ["Ca", "4e", 0.2556, 0.0583, 0.5115], ["Ca", "4e", 0.2627, 0.5616, 0.5022], ["Ge", "4e", 0.2096, 0.6271, 0.0311], ["Ge", "4e", 0.3185, 0.7409, 0.9205], ["As", "4e", 0.0027, 0.5595, 0.7453], ["As", "4e", 0.03, 0.6862, 0.2238], ["As", "4e", 0.4857, 0.1954, 0.7684], ["As", "4e", 0.4946, 0.0659, 0.2526]], "relaxed_in": "r²SCAN", "starting_structure": "a measured one from the Crystallography Open Database"}, "ground_state": {"method": "r²SCAN", "program": "our DFT code", "energy_above_hull_meV_per_atom": 0, "magnetic_order": "none"}, "notes_on_the_results": {"notes": ["Charges from +1 to −1 were calculated, in a supercell of 108 atoms whose images lie 12.1 Å apart. There, at one mean-value k-point, away from Γ, VASP relaxed twelve defect structures with PBEsol, and then, with r²SCAN, the best at each charge that the defect held. A relaxation stops, often at its first step in the second functional, once it is predicted to gain under 4 meV more in the first or 8 meV in the second, and that gain is counted. One that runs out of steps may have up to 50 meV left. The size correction (after Kumagai and Oba) uses a static permittivity of 16.3 to 17.7 by axis. Of three sites it is on the one that is lowest at a charge of +1, by 0.53 and 0.63 eV in PBEsol. Its other charges were started only there, and on another site its levels may differ. Of the four sites that As has, only three were calculated.", "As the Fermi level rises through the gap, the defect's charge goes from +1 to −1. (+1/−1) lies 1.09 eV above the valence-band top and 0.17 eV below the conduction-band bottom. It takes more than one electron at once (negative U), and there the charge 0 lies 0.13 eV higher by a hydrogen-like estimate.", "Counting from the valence-band top, the study from r²SCAN's energies, in HSE06's gap of 1.2 eV, has (+1/−1) at 0.95 eV. That puts (+1/−1) 0.27 eV below HSE06's conduction-band bottom.", "At a charge of +1, it has 1 Ge at 2.37 Å, where As had 1 Ge at 2.40 Å. At a charge of −1, it has 5 Ca at 2.70 to 3.17 Å and 1 Ge at 2.99 Å, where As had 1 Ge at 2.40 Å and 3 Ca at 2.97 to 3.03 Å, and lies 0.6 Å off the site.", "The remaining notes are on the crystal's structure and ground state.", "At its size, the gap in r²SCAN is typically 20 to 40% too narrow, by our tests, and can be under half the real one."]}, "run_times": {"this_property": ["Our DFT code, r²SCAN DFPT permittivity and Born charges with their ground state (36 atoms, 24 k-points, 50-point k-mesh for the density and further k-points of its own for the field's response): 9.2 min on 16 vCPUs (AMD EPYC).", "Our DFT code, RPA@r²SCAN dielectric matrix at one q-point with its ground state (36 atoms, 2 k-points, 3,696 empty bands, 100 eV screening cutoff): 10 min on 16 vCPUs (Intel Xeon).", "Our DFT code, DD-RSH-CAM single point (36 atoms, 10 k-points): 10 min on 32 vCPUs (Intel Xeon).", "Our DFT code, DD-RSH-CAM's screened stand-in single point with band energies (36 atoms, 10 k-points, bands at 2 k-points): 7.0 min on 32 vCPUs (AMD EPYC).", "Our DFT code, r²SCAN single point (36 atoms, 12 k-points): 30 s on 4 vCPUs (AMD EPYC).", "Our DFT code, HSE06 single point with band energies (36 atoms, 10 k-points, bands at 2 k-points): 5.3 min on 32 vCPUs (Intel Xeon).", "Our DFT code, r²SCAN single point with band energies (36 atoms, 24 k-points, bands at 4 k-points): 18 s on 16 vCPUs (AMD EPYC).", "Our DFT code, r²SCAN DFPT Γ-point phonons, permittivity and Born charges with their ground state (36 atoms, 24 k-points, 50-point k-mesh for the density and further k-points of its own for the field's response): 17 min on 16 vCPUs (Intel Xeon).", "pydefect, finite-size charge corrections, 29 runs: 2 to 6 s each on 4 vCPUs, summing to 99 s.", "Its runs, timed or not, include those on the perfect crystal, and the semilocal search for the defect's structures."]}}